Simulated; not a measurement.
{"formula": "Mg2SnS4", "space_group": "Pnma", "property": "point defect", "of": {"defect": "Sn on Mg's site", "site": ["Mg", "4a", 0, 0, 0]}, "method": {"name": "HSE06 supercell at one k-point, with the atoms held where r²SCAN left them after a search in PBEsol, and corrected for its size", "program": "VASP 6.6.1, with our DFT code for the band gap and the permittivities, and pydefect 0.10.1 for the correction"}, "notes": ["Charges from +2 to 0 were calculated, in a supercell of 56 atoms whose images lie 9.8 Å apart. There, at one mean-value k-point, away from Γ, VASP relaxed twelve defect structures with PBEsol, and then, with r²SCAN, the best at each charge that the defect held. A relaxation stops, often at its first step in the second functional, once it is predicted to gain under 4 meV more in the first or 8 meV in the second, and that gain is counted. One that runs out of steps may have up to 50 meV left. The size correction (after Kumagai and Oba) uses a static permittivity of 9.5 to 10.8 by axis. Of two sites it is on the one that is lowest at a charge of +2, by 0.03 eV in PBEsol. Its other charges were started only there, and on another site its levels may differ.", "VASP then ran HSE06 on three of the defect's structures and on the perfect cell, with the atoms held. Those are the states that were stable in r²SCAN or might become so, and the hybrid hasn't tested any other charge. The valence-band top is the perfect cell's highest level, moved by r²SCAN's step from its k-point to the true top, and the gap of 3.2 eV is HSE06's by our DFT code. These values leave out spin–orbit coupling, which hardly changes the ground state's gap.", "Only the nearest neighbours are listed, so longer bonds may be left out.", "The remaining notes are on the crystal's structure and ground state.", "The gap in r²SCAN is typically 20 to 30% too narrow, by our tests."], "caution": "Some of these results are doubtful; see the notes after them.", "structure": {"cell": {"a": 13.011, "b": 7.541, "c": 6.242}, "sites": [["Mg", "4a", 0, 0, 0], ["Mg", "4c", 0.2306, 0.25, 0.4987], ["Sn", "4c", 0.41, 0.25, 0.9247], ["S", "4c", 0.0752, 0.25, 0.7511], ["S", "4c", 0.4078, 0.25, 0.3036], ["S", "8d", 0.1683, 0.5041, 0.2428]], "relaxed_in": "r²SCAN", "starting_structure": "a calculated one from the Materials Project"}, "values": {"host_band_gap_eV": 3.24, "stable_charges": [2, 1, 0], "further_charges_may_be_stable": true, "transition_levels": [{"charges": "+2/+1", "above_valence_band_eV": 1.51, "below_conduction_band_eV": 1.73}, {"charges": "+1/0", "above_valence_band_eV": 1.66, "below_conduction_band_eV": 1.58}]}, "ground_state": {"method": "r²SCAN", "program": "our DFT code", "energy_above_hull_meV_per_atom": 10, "magnetic_order": "none"}, "notes_on_the_results": {"notes": ["As the Fermi level rises through the gap, the defect's charge goes from +2 to +1, then 0. (+2/+1) lies 1.51 eV above the valence-band top and 1.73 eV below the conduction-band bottom. (+1/0) lies 1.66 eV above the valence-band top and 1.58 eV below the conduction-band bottom. No negative state was found to be stable in the gap.", "Counting from the valence-band top, the study from r²SCAN's energies, in the same gap, has (+2/+1) at 1.53 eV; (+1/0) at 1.75 eV.", "At a charge of +2, it has 6 S at 2.58 to 2.61 Å, where Mg had 6 S at 2.55 to 2.66 Å. At a charge of +1, with one unpaired electron and 39% of the atoms' spin on one Sn, it has 6 S at 2.66 to 2.73 Å, where Mg had 6 S at 2.55 to 2.66 Å. At a charge of 0, it has 6 S at 2.77 to 2.87 Å, where Mg had 6 S at 2.55 to 2.66 Å.", "No run was made at a negative charge, since the search stops where PBEsol shows no level of the defect's own for more electrons, so such a state isn't ruled out.", "The charge +1 is stable by only 0.07 eV, which is within this method's error, so it may not be stable at all. HSE06 often makes so wide a gap too narrow, by a few tenths of an eV or, in the widest, by over 2 eV, so levels may lie further from one edge or both than is given, and one just inside the true gap may be missed."], "on_the_method": {"known_error": "This sort of defect wasn't checked systematically, but donors' levels deeper than 0.1 eV were 0.3 eV from measured ones on average, and anion vacancies' 0.5 eV."}}, "run_times": {"this_property": ["Our DFT code, r²SCAN single point (28 atoms, 18 k-points): 11 s on 4 vCPUs (AMD EPYC).", "Our DFT code, HSE06 single point (28 atoms, 18 k-points): 98 s on 32 vCPUs (Intel Xeon).", "Our DFT code, r²SCAN single point with band energies (28 atoms, 32 k-points, bands at 4 k-points): 16 s on 4 vCPUs (AMD EPYC).", "Our DFT code, r²SCAN DFPT Γ-point phonons, permittivity and Born charges with their ground state (28 atoms, 24 k-points, further k-points of its own for the field's response): 2.8 min on 16 vCPUs (AMD EPYC).", "pydefect, finite-size charge corrections, 11 runs: 2 to 4 s each on 4 vCPUs, summing to 25 s.", "Its runs, timed or not, include those on the perfect crystal, and the semilocal search for the defect's structures."]}}